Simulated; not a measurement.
{"formula": "Rb2Cu3F8", "space_group": "C2/m", "property": "Bader charges", "method": {"name": "r²SCAN+U (U = 3 eV on Cu), with Bader's analysis of the density", "program": "our DFT code", "known_error": "In our tests on over 100 crystals, our DFT code's and VASP's mean charges of an element differed by 0.01 e in the median, and by about 0.3 e at most, in perchlorates, where our DFT code's match a calculation with all the electrons."}, "notes": ["Sites are numbered by element in the order of the structure's list, and are given only where an element's atoms differ by 0.05 e or more.", "A Bader charge is not an oxidation state: in a salt it's usually smaller, and in an alloy it also counts how the atoms share the space.", "Our own script averages the atoms' charges, and gives any maximum of the density on a bond between two like atoms of a non-metal or metalloid to those atoms.", "The remaining notes are on the crystal's structure and ground state.", "In our tests on five chlorides and bromides, the gap in r²SCAN with a U was up to 1.5 eV too narrow. We have tested no fluoride, whose gap may be several eV too narrow.", "r²SCAN+U can choose the wrong magnetic order, or give one to a crystal that really has none."], "caution": "The crystal's structure or ground state is in some doubt; see the notes after the results.", "structure": {"cell": {"a": 12.28, "b": 5.911, "c": 6.072, "beta": 105.91}, "sites": [["Rb", "4i", 0.2818, 0, 0.8269], ["Cu", "2a", 0, 0, 0], ["Cu", "4h", 0, 0.2506, 0.5], ["F", "4i", 0.0955, 0, 0.4467], ["F", "4i", 0.3986, 0, 0.5114], ["F", "8j", 0.078, 0.221, 0.876]], "relaxed_in": "r²SCAN+U (U = 3 eV on Cu)", "starting_structure": "a calculated one from the Alexandria database"}, "values": {"mean_charges_e": {"Rb": 0.92, "Cu": 1.42, "F": -0.76}, "charges_of_unlike_sites_e": {"Cu1": 1.37, "Cu2": 1.44}, "mean_basin_volumes_Å3": {"Rb": 26.3, "Cu": 9.8, "F": 15.2}}, "ground_state": {"method": "r²SCAN+U", "program": "our DFT code", "energy_above_hull_meV_per_atom": 66, "magnetic_order": "ferromagnetic", "kind_of_order_is_decided_in_this_method": false}, "notes_on_the_results": {"notes": ["The basins leave out 4% of the cell, where the density is under 0.001 electrons per bohr³.", "The remaining notes are on the crystal's structure and ground state.", "The magnetic order is undecided, since the lowest states are too close to rank with confidence.", "The gap depends on the order: in r²SCAN+U and on the same k-points, another state, with opposed spins and no net moment, has a gap that is 0.05 eV wider."]}, "run_times": {"this_property": ["Our DFT code, r²SCAN+U single point with Bader charges (13 atoms, 240 k-points, spin-polarised): 33 s on 16 vCPUs (Intel Xeon)."]}}